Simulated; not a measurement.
{"formula": "Ba3IrO7", "space_group": "P4/mbm", "property": "phonon spectrum", "method": {"name": "harmonic phonons by finite displacements in r²SCAN", "program": "Our DFT code for the forces and phonopy 4.13 for the interpolation, with our own scripts for the force constants and sums", "known_error": "In our tests of r²SCAN, 11 of 136 crystals with a measured structure had an imaginary mode, and in 7 crystals whose lowest mode was at 20i to 73i cm⁻¹, VASP's lay within 9 cm⁻¹ of it."}, "notes": ["The force constants are from frozen waves at 6 distinct wavevectors, on a superlattice that is at least 11 Å across.", "The electrons are smeared by 0.15 eV, which weakens any anomaly that comes from the Fermi surface.", "The zone's boundary is listed only where a wave doubles the cell.", "The k-points can move a metal's low modes far: in our tests a denser mesh raised one by half in one metal, and made a large imaginary one real in another.", "The spectrum is that of this magnetic state, and weak moments that the real metal lacks could hide an instability.", "The dispersion's lines are in the reciprocal axes of the conventional cell, and run from Γ up to the wave that doubles the primitive cell. A point with * is interpolated, which is least sure for the lowest branches, and can make a real mode imaginary.", "A negative frequency is an imaginary one.", "The values leave out spin–orbit coupling.", "The remaining notes are on the crystal's structure and ground state.", "Without a U, r²SCAN can turn an insulating oxide or halide with moments into a metal.", "The magnetic orders were compared without spin–orbit coupling, which is strong on Ir, and can change which is lowest.", "r²SCAN can give a metal moments that are too large, or that the real one lacks, and can choose the wrong order."], "caution": "Some of these results are doubtful; see the notes after them.", "structure": {"cell": {"a": 7.833, "c": 5.663}, "sites": [["Ba", "2a", 0, 0, 0], ["Ba", "4h", 0.1833, 0.6833, 0.5], ["Ir", "2d", 0, 0.5, 0], ["O", "2b", 0, 0, 0.5], ["O", "4g", 0.1701, 0.6701, 0], ["O", "8k", 0.3829, 0.8829, 0.2364]], "relaxed_in": "r²SCAN", "starting_structure": "a calculated one from the Alexandria database"}, "values": {"has_imaginary_modes": true, "most_imaginary_frequency_cm-1": -74, "most_imaginary_at": "M", "highest_frequency_cm-1": 733, "optical_frequencies_at_gamma_cm-1": [-29, 36, 36, 47, 47, 48, 60, 63, 86, 88, 88, 88, 88, 93, 93, 104, 106, 106, 106, 109, 109, 112, 125, 127, 127, 137, 140, 162, 162, 174, 174, 195, 216, 216, 220, 224, 224, 249, 265, 345, 347, 351, 351, 383, 387, 387, 397, 397, 408, 439, 444, 562, 562, 579, 608, 624, 624, 661, 665, 674, 697, 697, 733], "frequencies_at_zone_boundary_cm-1": {"M": [-74, -74, 32, 32, 55, 55, 55, 55, 64, 64, 70, 70, 71, 71, 82, 82, 96, 96, 101, 101, 108, 108, 124, 124, 126, 126, 128, 128, 130, 130, 168, 168, 185, 185, 222, 222, 230, 230, 234, 234, 238, 238, 346, 346, 347, 347, 387, 387, 389, 389, 396, 396, 444, 444, 563, 563, 582, 582, 628, 628, 662, 662, 696, 696, 713, 713], "A": [-61, -61, 44, 44, 49, 49, 58, 58, 79, 79, 82, 82, 83, 83, 85, 85, 91, 91, 100, 100, 118, 118, 124, 124, 127, 127, 146, 146, 166, 166, 204, 204, 208, 208, 214, 214, 247, 247, 252, 252, 268, 268, 345, 345, 387, 387, 388, 388, 404, 404, 411, 411, 426, 426, 583, 583, 601, 601, 610, 610, 678, 678, 685, 685, 704, 704], "X": [-53, -53, 36, 36, 52, 52, 64, 64, 67, 67, 68, 68, 78, 78, 89, 89, 91, 91, 99, 99, 105, 105, 111, 111, 119, 119, 131, 131, 137, 137, 146, 146, 191, 191, 200, 200, 231, 231, 233, 233, 241, 241, 345, 345, 352, 352, 380, 380, 395, 395, 398, 398, 444, 444, 562, 562, 581, 581, 640, 640, 663, 663, 677, 677, 724, 724], "R": [-38, -38, 41, 41, 50, 50, 64, 64, 69, 69, 78, 78, 83, 83, 85, 85, 95, 95, 110, 110, 117, 117, 124, 124, 124, 124, 145, 145, 173, 173, 192, 192, 200, 200, 208, 208, 243, 243, 245, 245, 278, 278, 348, 348, 370, 370, 398, 398, 400, 400, 412, 412, 427, 427, 573, 573, 606, 606, 640, 640, 652, 652, 694, 694, 701, 701], "Z": [29, 29, 35, 40, 44, 44, 58, 65, 68, 68, 74, 74, 86, 86, 86, 90, 90, 90, 107, 111, 113, 114, 119, 119, 119, 119, 130, 161, 175, 175, 207, 207, 214, 214, 222, 229, 233, 233, 234, 235, 236, 295, 345, 345, 369, 369, 382, 392, 408, 408, 409, 416, 423, 429, 580, 600, 607, 607, 608, 608, 669, 669, 675, 678, 702, 716]}, "dispersion_cm-1": {"(ζ, 0, 0)": {"ζ = 0": [-29, 0, 0, 0, 36, 36, 47, 47, 48, 60, 63, 86, 88, 88, 88, 88, 93, 93, 104, 106, 106, 106, 109, 109, 112, 125, 127, 127, 137, 140, 162, 162, 174, 174, 195, 216, 216, 220, 224, 224, 249, 265, 345, 347, 351, 351, 383, 387, 387, 397, 397, 408, 439, 444, 562, 562, 579, 608, 624, 624, 661, 665, 674, 697, 697, 733], "ζ = 1/4*": [-50, -26, 23, 29, 39, 45, 49, 59, 59, 63, 63, 78, 83, 85, 88, 90, 91, 94, 100, 102, 103, 105, 113, 114, 114, 124, 130, 132, 137, 138, 142, 157, 178, 182, 210, 214, 215, 223, 225, 227, 244, 258, 345, 346, 352, 352, 383, 383, 387, 398, 398, 405, 440, 444, 562, 562, 578, 593, 629, 640, 661, 664, 667, 691, 709, 731], "ζ = 5/12*": [-55, -47, 33, 38, 46, 56, 60, 63, 65, 67, 67, 70, 77, 82, 86, 91, 91, 92, 97, 101, 104, 105, 112, 112, 117, 120, 129, 133, 135, 137, 142, 149, 186, 193, 198, 206, 229, 229, 231, 232, 237, 248, 345, 345, 352, 352, 381, 381, 391, 398, 398, 398, 443, 444, 562, 562, 579, 584, 637, 643, 662, 663, 671, 682, 719, 727], "ζ = 1/2": [-53, -53, 36, 36, 52, 52, 64, 64, 67, 67, 68, 68, 78, 78, 89, 89, 91, 91, 99, 99, 105, 105, 111, 111, 119, 119, 131, 131, 137, 137, 146, 146, 191, 191, 200, 200, 231, 231, 233, 233, 241, 241, 345, 345, 352, 352, 380, 380, 395, 395, 398, 398, 444, 444, 562, 562, 581, 581, 640, 640, 663, 663, 677, 677, 724, 724]}, "(ζ, ζ, 0)": {"ζ = 0": [-29, 0, 0, 0, 36, 36, 47, 47, 48, 60, 63, 86, 88, 88, 88, 88, 93, 93, 104, 106, 106, 106, 109, 109, 112, 125, 127, 127, 137, 140, 162, 162, 174, 174, 195, 216, 216, 220, 224, 224, 249, 265, 345, 347, 351, 351, 383, 387, 387, 397, 397, 408, 439, 444, 562, 562, 579, 608, 624, 624, 661, 665, 674, 697, 697, 733], "ζ = 1/4*": [-61, -47, 22, 38, 39, 50, 58, 62, 64, 67, 69, 73, 76, 78, 86, 92, 92, 94, 98, 101, 105, 106, 110, 115, 119, 127, 128, 128, 134, 137, 145, 164, 176, 196, 201, 218, 221, 225, 230, 231, 240, 253, 345, 346, 349, 353, 383, 383, 386, 397, 398, 402, 441, 445, 562, 563, 578, 590, 626, 643, 662, 664, 670, 697, 709, 728], "ζ = 1/2": [-74, -74, 32, 32, 55, 55, 55, 55, 64, 64, 70, 70, 71, 71, 82, 82, 96, 96, 101, 101, 108, 108, 124, 124, 126, 126, 128, 128, 130, 130, 168, 168, 185, 185, 222, 222, 230, 230, 234, 234, 238, 238, 346, 346, 347, 347, 387, 387, 389, 389, 396, 396, 444, 444, 563, 563, 582, 582, 628, 628, 662, 662, 696, 696, 713, 713]}, "(0, 0, ζ)": {"ζ = 0": [-29, 0, 0, 0, 36, 36, 47, 47, 48, 60, 63, 86, 88, 88, 88, 88, 93, 93, 104, 106, 106, 106, 109, 109, 112, 125, 127, 127, 137, 140, 162, 162, 174, 174, 195, 216, 216, 220, 224, 224, 249, 265, 345, 347, 351, 351, 383, 387, 387, 397, 397, 408, 439, 444, 562, 562, 579, 608, 624, 624, 661, 665, 674, 697, 697, 733], "ζ = 1/4*": [5, 34, 34, 43, 43, 45, 45, 54, 54, 55, 79, 79, 83, 87, 87, 89, 97, 97, 101, 110, 112, 114, 114, 114, 122, 122, 136, 150, 174, 174, 177, 184, 184, 186, 209, 218, 218, 225, 227, 227, 246, 282, 349, 349, 363, 372, 377, 377, 383, 404, 404, 412, 437, 440, 578, 578, 580, 604, 620, 620, 669, 676, 677, 685, 685, 728], "ζ = 1/2": [29, 29, 35, 40, 44, 44, 58, 65, 68, 68, 74, 74, 86, 86, 86, 90, 90, 90, 107, 111, 113, 114, 119, 119, 119, 119, 130, 161, 175, 175, 207, 207, 214, 214, 222, 229, 233, 233, 234, 235, 236, 295, 345, 345, 369, 369, 382, 392, 408, 408, 409, 416, 423, 429, 580, 600, 607, 607, 608, 608, 669, 669, 675, 678, 702, 716]}}, "density_of_states": {"bin_width_cm-1": 40, "percent_of_modes": [2, 13, 17, 9, 6, 9, 4, 0, 4, 8, 5, 1, 0, 0, 5, 3, 5, 4, 1], "percent_imaginary": 2.8}, "mean_frequency_cm-1": null, "zero_point_energy_meV_per_atom": null, "vibrational_entropy_J_per_K_mol_atoms": null, "isochoric_heat_capacity_J_per_K_mol_atoms": null}, "ground_state": {"method": "r²SCAN", "program": "our DFT code", "energy_above_hull_meV_per_atom": 112, "magnetic_order": "ferromagnetic", "kind_of_order_is_decided_in_this_method": false}, "notes_on_the_results": {"notes": ["The imaginary modes weren't calculated again with more k-points, although too few can make one where the bands are steep.", "There are imaginary modes at 5 of the 6 wavevectors that were calculated. The lowest calculated mode is 74i cm⁻¹ at M. It has 66% of its kinetic energy on O and 34% on Ba, and moves the atoms mostly perpendicular to c. O moves furthest. So in r²SCAN the crystal would distort at 0 K, but that functional can invent such a mode in a magnetic metal. In our test it gave a stable ferromagnet (hcp Co) a mode of about 250i cm⁻¹ in two codes, where PBEsol has a real one at 266 cm⁻¹.", "The sums over the modes don't count as values, since they need every mode to be real. With every imaginary mode, which is 2.8% of all, taken as a real one of the same size, the sums over the zone give a mean frequency of 268 cm⁻¹, a zero-point energy of 49.9 meV per atom, and at 298 K an entropy of 29.6 and a heat capacity of 20.8 J/(K·mol of atoms). The lowest gap in the spectrum runs from 295 to 345 cm⁻¹.", "It's calculated as a metal, without LO–TO splitting, so if the real crystal has a gap, the top of each band of modes may be too low.", "The forces are those of its calculated ferromagnetic order at 0 K.", "The remaining notes are on the crystal's structure and ground state.", "The magnetic order is undecided, since the lowest states are too close to rank with confidence."]}, "run_times": {"this_property": ["Our DFT code, r²SCAN single point, 53 runs (spin-polarised): from 25 s (22 atoms, 384 k-points) to 16 min (44 atoms, 192 k-points) on 16 vCPUs, summing to 6.6 h.", "phonopy, phonon spectrum and thermal properties from given force constants (22 atoms): 2 s on 4 vCPUs (AMD EPYC).", "phonopy, phonon density of states from given force constants (22 atoms): 2 s on 4 vCPUs (AMD EPYC).", "phonopy, phonon dispersion from given force constants (22 atoms): 2 s on 4 vCPUs (AMD EPYC).", "Together these used 106 vCPU-hours."]}}